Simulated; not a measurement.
{"formula": "Tl2Zr(BO3)2", "space_group": "R-3m", "property": "band gap under pressure", "method": {"name": "r²SCAN+rVV10, from cells of slightly less and more volume with the shape and atoms relaxed, at 0 K", "program": "dft", "known_error": "In our tests of r²SCAN on nine mostly stiff crystals without moments, the gap's dE/d ln V was on average 1.0 eV from the measured one and its dE/dP 7 meV per GPa, though a soft crystal's error per GPa can be many times that."}, "notes": ["The slopes leave out spin–orbit coupling, which can change them.", "The remaining notes are on the crystal's structure and ground state.", "The gap in r²SCAN+rVV10 is typically 20 to 30% too narrow, by our tests.", "With spin–orbit coupling a gap in r²SCAN+rVV10 is usually too narrow, so it needn't be nearer the real one than the gap without."], "caution": "Some of these results are doubtful; see the notes after them.", "values": {"gap_slope_with_pressure_meV_per_GPa": null, "gap_slope_with_log_volume_eV": null, "least_direct_gap_slope_with_log_volume_eV": null, "hydrostatic_bulk_modulus_GPa": 47.1}, "structure": {"cell": {"a": 5.31, "c": 18.854}, "sites": [["Tl", "6c", 0, 0, 0.211], ["Zr", "3a", 0, 0, 0], ["B", "6c", 0, 0, 0.3973], ["O", "18h", 0.1494, 0.8506, 0.6019]], "relaxed_in": "r²SCAN+rVV10", "starting_structure": "a calculated one, made by putting other elements into a structure from the Materials Project or the Crystallography Open Database and relaxing it with the learned potential PET-OMat"}, "ground_state": {"method": "r²SCAN+rVV10", "program": "dft", "energy_above_hull_meV_per_atom": 0, "band_gap_eV": 3.96, "band_gap_with_spin_orbit_eV": 3.73, "magnetic_order": "none"}, "notes_on_the_results": {"notes": ["With 2% less and more volume (steps of 0.02 in ln V), and the shape and atoms relaxed, the pressure changes by +1.04 and −0.84 GPa, which is a bulk modulus of 47.1 GPa. Each 1% of volume changes a by 0.03% and c by 0.94%.", "The r²SCAN+rVV10 gap changes by +51 meV when squeezed and by −110 meV when stretched. Those make no single slope. The squeezed side alone gives a dE/d ln V of −2.57 eV and the stretched side −5.51, and neither counts as a result.", "The least direct gap changes by −9 meV when squeezed and by −12 meV when stretched. Those make no single slope. The squeezed side alone gives a dE/d ln V of 0.45 eV and the stretched side −0.59, and neither counts as a result.", "The remaining notes are on the crystal's structure and ground state.", "The crystal's strongest bonds, judged by their lengths, formed layers before its relaxation, and now form a three-dimensional network."]}, "run_times": {"this_property": ["r²SCAN+rVV10 relaxation in a fixed cell, 5 runs (11 atoms, 245 k-points): from 4 s (1 step) to 12 s (5 steps) on 16 vCPUs (Intel Xeon), summing to 40 s.", "r²SCAN+rVV10 single point with band energies, 3 runs (11 atoms, 108 k-points): from 9 s (bands at 41 k-points) to 9 s (bands at 40 k-points) on 4 vCPUs (Intel Xeon), summing to 27 s.", "Together these used 12 vCPU-minutes."]}}